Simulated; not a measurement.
{"formula": "MnTi2SbO8", "space_group": "Cmmm", "property": "phonon spectrum", "method": {"name": "harmonic phonons by finite displacements in r²SCAN+U", "program": "The DFT code for the forces and phonopy 4.13 for the interpolation, with our own scripts for the force constants and sums", "known_error": "In our tests of r²SCAN on magnetic insulators, mostly with a U, the highest optical frequency at Γ, without any longitudinal shift, was typically 1% from the measured one and at worst 35% (17 crystals), and the entropy, which lacks the spins' part, up to 22% too low (4)."}, "notes": ["The force constants are from frozen waves at 8 distinct wavevectors, on a superlattice that is at least 9 Å across.", "Its magnetic state has less symmetry than its space group, as has any distortion that comes with it, which can split modes, and where it makes two kinds of one named point, the softer is listed.", "The LO–TO splitting is from Born charges and ε∞ found by perturbation theory with PBEsol+U, on the crystal as relaxed in PBEsol+U, with a U of 3.9 eV on Mn, so the longitudinal modes and the highest frequency are less sure than the rest.", "On a superlattice under 10 Å across the displacements may be off by 5% or more, since it has few of the long waves on which they rest.", "The sums over the modes are given whether or not the crystal survives to each temperature, and leave out anharmonicity, thermal expansion and the spins' part.", "An instability between the calculated wavevectors could be missed, as could a weak one to a uniform strain.", "The Debye temperature is that of a Debye spectrum with the same mean frequency, and can lie far from the usual one, which rests on the sound waves.", "The dispersion's lines are in the reciprocal axes of the conventional cell, and run from Γ up to the wave that doubles the primitive cell. A point with * is interpolated, which is least sure for the lowest branches, and can make a real mode imaginary. At ζ = 0 the longitudinal modes have their shift for that direction. On a superlattice under 10 Å across, a low mode with * can be off by half or more, as one was in our test of HfVGe. The moments make some equivalent directions unlike. Each line is only one of those, and its indices don't say which.", "Wavevectors q are in the reciprocal axes of the conventional cell.", "The values leave out spin–orbit coupling.", "The remaining notes are on the crystal's structure and ground state.", "In our tests on oxides, the gap in r²SCAN with a U missed measured ones by 0.5 eV on average, and was about as often too wide as too narrow.", "r²SCAN+U can choose the wrong magnetic order, or give one to a crystal that really has none."], "values": {"has_imaginary_modes": false, "highest_frequency_cm-1": 785, "optical_frequencies_at_gamma_cm-1": [99, 135, 140, 196, 204, 211, 276, 283, 285, 288, 289, 305, 310, 314, 326, 351, 389, 408, 411, 446, 457, 513, 539, 540, 545, 577, 593, 606, 610, 618, 715, 738, 778], "frequencies_at_zone_boundary_cm-1": {"q = (0, 0, 1/2)": [83, 88, 123, 146, 182, 185, 198, 219, 252, 260, 283, 294, 301, 302, 306, 315, 323, 360, 378, 396, 409, 410, 410, 491, 537, 539, 548, 584, 586, 587, 592, 610, 731, 736, 759, 768], "q = (1, 0, 0)": [97, 108, 109, 111, 139, 162, 194, 216, 222, 243, 271, 277, 285, 288, 289, 307, 312, 317, 352, 393, 399, 452, 464, 479, 495, 528, 536, 545, 562, 569, 615, 630, 671, 747, 751, 773], "q = (1/2, 1/2, 0)": [102, 105, 128, 165, 168, 187, 190, 198, 222, 228, 253, 264, 266, 296, 300, 304, 315, 351, 382, 383, 389, 444, 463, 483, 513, 517, 530, 553, 569, 618, 649, 678, 681, 694, 775, 777], "q = (1, 0, 1/2)": [105, 118, 137, 159, 164, 218, 228, 240, 255, 256, 256, 284, 285, 287, 304, 318, 321, 358, 371, 374, 417, 441, 450, 473, 486, 496, 517, 547, 563, 583, 593, 610, 708, 725, 759, 776], "q = (1/2, 1/2, 1/2)": [146, 161, 164, 188, 192, 205, 212, 217, 243, 245, 256, 272, 301, 302, 322, 324, 340, 345, 360, 384, 395, 408, 426, 468, 507, 514, 534, 547, 576, 614, 658, 680, 709, 732, 732, 752]}, "dispersion_cm-1": {"(ζ, 0, 0)": {"ζ = 0": [0, 0, 0, 99, 135, 140, 200, 204, 211, 276, 283, 288, 289, 305, 310, 314, 326, 333, 389, 408, 411, 440, 446, 457, 513, 539, 545, 561, 577, 593, 606, 618, 715, 738, 773, 778], "ζ = 1/2*": [86, 91, 102, 130, 175, 197, 202, 209, 220, 240, 243, 265, 268, 288, 301, 310, 331, 342, 387, 406, 426, 442, 449, 466, 510, 530, 536, 543, 571, 617, 623, 671, 699, 703, 765, 785], "ζ = 1": [97, 108, 109, 111, 139, 162, 194, 216, 222, 243, 271, 277, 285, 288, 289, 307, 312, 317, 352, 393, 399, 452, 464, 479, 495, 528, 536, 545, 562, 569, 615, 630, 671, 747, 751, 773]}, "(0, ζ, 0)": {"ζ = 0": [0, 0, 0, 99, 135, 140, 196, 204, 211, 276, 283, 285, 288, 305, 310, 314, 326, 351, 381, 389, 408, 411, 446, 457, 513, 540, 545, 567, 577, 593, 610, 618, 715, 737, 738, 778], "ζ = 1/2*": [52, 88, 104, 139, 171, 175, 189, 194, 213, 250, 252, 272, 280, 298, 299, 308, 328, 340, 356, 372, 396, 438, 446, 476, 508, 525, 545, 552, 568, 595, 612, 640, 661, 744, 758, 782], "ζ = 1": [97, 108, 109, 111, 139, 162, 194, 216, 222, 243, 271, 277, 285, 288, 289, 307, 312, 317, 352, 393, 399, 452, 464, 479, 495, 528, 536, 545, 562, 569, 615, 630, 671, 747, 751, 773]}, "(0, 0, ζ)": {"ζ = 0": [0, 0, 0, 99, 135, 177, 196, 204, 211, 276, 283, 285, 288, 289, 305, 310, 326, 351, 387, 408, 411, 446, 457, 493, 539, 540, 545, 577, 579, 593, 606, 610, 715, 732, 741, 778], "ζ = 1/4*": [46, 58, 116, 131, 151, 173, 199, 223, 227, 242, 270, 280, 300, 301, 317, 338, 339, 356, 357, 404, 405, 428, 433, 508, 518, 544, 557, 562, 588, 599, 603, 603, 719, 738, 750, 773], "ζ = 1/2": [83, 88, 123, 146, 182, 185, 198, 219, 252, 260, 283, 294, 301, 302, 306, 315, 323, 360, 378, 396, 409, 410, 410, 491, 537, 539, 548, 584, 586, 587, 592, 610, 731, 736, 759, 768]}}, "density_of_states": {"bin_width_cm-1": 40, "percent_of_modes": [0, 1, 4, 6, 7, 8, 8, 11, 6, 5, 6, 5, 4, 7, 4, 5, 3, 3, 5, 3]}, "mean_frequency_cm-1": 394, "mean_frequency_by_element_cm-1": {"Mn": 287, "Ti": 293, "Sb": 231, "O": 454}, "debye_temperature_of_the_mean_frequency_K": 757, "widest_gap_cm-1": 0, "zero_point_energy_meV_per_atom": 73.4, "vibrational_free_energy_meV_per_atom": {"50 K": 73, "100 K": 72, "200 K": 66, "298 K": 53, "600 K": -23, "1000 K": -178}, "vibrational_entropy_J_per_K_mol_atoms": {"50 K": 0.6, "100 K": 3.0, "200 K": 9.8, "298 K": 16.3, "600 K": 30.9, "1000 K": 42.9}, "isochoric_heat_capacity_J_per_K_mol_atoms": {"50 K": 1.6, "100 K": 6.1, "200 K": 13.9, "298 K": 18.3, "600 K": 22.8, "1000 K": 24.1}, "isochoric_specific_heat_at_298_K_J_per_g_K": 0.547, "mean_on_site_force_constant_N_per_m": {"Mn": 324, "Ti": 315, "Sb": 535, "O": 225}, "rms_displacement_along_one_axis_at_298_K_Å": {"Mn": 0.06, "Ti": 0.069, "Sb": 0.054, "O": 0.075}, "rms_displacement_along_one_axis_at_0_K_Å": {"Mn": 0.037, "Ti": 0.04, "Sb": 0.029, "O": 0.054}, "rms_displacement_by_axis_at_298_K_Å": {"Mn": {"a": 0.063, "b": 0.064, "c": 0.051}, "Ti": {"a": 0.068, "b": 0.078, "c": 0.061}, "Sb": {"a": 0.061, "b": 0.055, "c": 0.047}, "O": {"a": 0.081, "b": 0.075, "c": 0.066}}}, "structure": {"cell": {"a": 6.547, "b": 6.652, "c": 5.97}, "sites": [["Mn", "2a", 0, 0, 0], ["Ti", "4l", 0, 0.5, 0.2388], ["Sb", "2d", 0, 0, 0.5], ["O", "4i", 0, 0.3161, 0], ["O", "4j", 0, 0.3038, 0.5], ["O", "8o", 0.1946, 0, 0.2475]], "relaxed_in": "r²SCAN+U (U = 1.7 eV on Mn and 1.4 eV on Ti)", "starting_structure": "a calculated one from the Alexandria database"}, "ground_state": {"method": "r²SCAN+U", "program": "dft", "energy_above_hull_meV_per_atom": 7, "magnetic_order": "antiferromagnetic"}, "notes_on_the_results": {"notes": ["The optical frequencies at Γ are without the shift of the longitudinal modes, which takes none above the highest.", "The zone's boundary is listed only where a wave doubles the cell. The softest mode there has 60% of its kinetic energy on Sb and 32% on O, and moves the atoms mostly along a. Sb moves furthest.", "The spectrum has no gap wider than 6 cm⁻¹.", "The forces are those of its calculated antiferromagnetic order at 0 K."]}, "run_times": {"this_property": ["r²SCAN+U single point, 102 runs (spin-polarised): from 19 s (24 atoms, 96 k-points) to 4.7 min (48 atoms, 48 k-points) on 16 vCPUs, summing to 2.1 h.", "PBEsol+U single point, 4 runs (24 atoms, spin-polarised): from 8 s (24 k-points, light settings) to 24 s (32 k-points) on 4 vCPUs (Intel Xeon), summing to 54 s.", "PBEsol+U single point (24 atoms, 144 k-points, spin-polarised): 21 s on 16 vCPUs (Intel Xeon).", "PBEsol+U search for the lowest filling of the orbitals, 2 runs (24 atoms, 12 k-points, spin-polarised, light settings): 6 to 7 s each on 4 vCPUs (Intel Xeon).", "PBEsol+U relaxation (24 atoms, 32 k-points, spin-polarised, 6 steps): 20 s on 16 vCPUs (Intel Xeon).", "PBEsol+U single point with band energies, 3 runs (24 atoms, 144 k-points, spin-polarised): from 20 s (bands at 10 k-points) to 26 s (bands at 42 k-points) on 16 vCPUs (Intel Xeon), summing to 67 s.", "PBEsol+U DFPT permittivity and Born charges with their ground state (24 atoms, 96 k-points, further k-points of its own for the field's response, spin-polarised): 3.7 min on 16 vCPUs (Intel Xeon).", "phonopy, phonon spectrum and thermal properties from given force constants (12 atoms): 9 s on 4 vCPUs (Intel Xeon).", "phonopy, phonon density of states from given force constants (12 atoms): 4 s on 4 vCPUs (Intel Xeon).", "phonopy, phonon dispersion from given force constants (12 atoms): 2 s on 4 vCPUs (Intel Xeon).", "Together these used 35 vCPU-hours."]}}